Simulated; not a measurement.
{"formula": "VPd3", "space_group": "Pm-3m", "property": "magnetic moments under pressure", "method": {"name": "r²SCAN, from cells of slightly less and more volume with the shape and atoms relaxed, at 0 K", "program": "dft", "known_error": "In our tests of r²SCAN on three strongly magnetic metals, the net moment's fall with pressure was within 12% of the measured one in two of them, but three times too small in YFe₂, and in 29 crystals whose d ln m/d ln V was 1 or more, another meta-GGA found no magnetic order in half, and typically differed by a factor of two in the rest."}, "notes": ["The remaining notes are on the crystal's structure and ground state.", "r²SCAN can give a metal moments that are too large, or that the real one lacks, and can choose the wrong order."], "values": {"log_moment_slope_with_log_volume": 1.31, "hydrostatic_bulk_modulus_GPa": 179}, "measured": ["Measured on VPd3 (I4/mmm): bulk modulus 180.3 GPa (ultrasonic sound velocities at 10 MHz)."], "structure": {"cell": {"a": 3.879}, "sites": [["V", "1a", 0, 0, 0], ["Pd", "3c", 0, 0.5, 0.5]], "relaxed_in": "r²SCAN", "starting_structure": "a calculated one from the Materials Project"}, "ground_state": {"method": "r²SCAN", "program": "dft", "energy_above_hull_meV_per_atom": 0, "magnetic_order": "antiferromagnetic"}, "notes_on_the_results": {"notes": ["With 2% less and more volume (steps of 0.02 in ln V), and the shape and atoms relaxed, in the same magnetic order, the pressure changes by +3.78 and −3.40 GPa, which is a bulk modulus of 179 GPa.", "The integral of the spin density's size, which is 0.60 μB per atom, changes by −2.75% when squeezed and by +2.47% when stretched, so d ln m/d ln V is 1.31."]}, "run_times": {"this_property": ["r²SCAN relaxation in a fixed cell, 3 runs (8 atoms, 9×9×9 k-mesh, spin-polarised, 1 step): 17 to 21 s each on 16 vCPUs, summing to 57 s."]}}